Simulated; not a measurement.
{"formula": "Cs4AtCl3", "space_group": "Cmmm", "property": "spin–orbit splittings at the band edges", "method": {"name": "r²SCAN with spin–orbit coupling", "program": "dft", "known_error": "In our tests on 11 semiconductors with no atom heavier than tellurium, r²SCAN's split-off energies were typically 5% under the measured ones (in Carrier and Wei, arXiv:cond-mat/0403409), while its gaps are usually too narrow, and its spin splittings have had only one test against measurement (Sakano et al., arXiv:1205.3005)."}, "notes": ["The bands, and so the gap, were made self-consistent with spin–orbit coupling, with no atom moved.", "The crystal has an inversion, which with time reversal keeps every level twofold, so no band's spins are split.", "The remaining notes are on the crystal's structure and ground state.", "Nearly all the compounds of At from which the hull is built are copies of like elements' compounds, so a missing competing phase is likelier than usual.", "Spin–orbit coupling, left out unless a result names it, is strong in At. In our r²SCAN tests it raised four astatides' formation energies by 0.2 eV per At atom, lowered KAtF₄'s by as much, and narrowed the astatides' gaps by up to 0.9 eV.", "The gap in r²SCAN+rVV10 is typically 20 to 30% too narrow, by our tests.", "With spin–orbit coupling a gap in r²SCAN+rVV10 is usually too narrow, so it needn't be nearer the real one than the gap without."], "values": {"r²SCAN_gap_without_the_coupling_eV": 4.27, "r²SCAN_gap_with_the_coupling_eV": 3.61, "valence_top_at": "Γ", "conduction_bottom_at": "Γ", "valence_spin_splitting_meV": 0, "valence_spin_splitting_coefficient_α_eV_Å": 0, "conduction_spin_splitting_meV": 0, "conduction_spin_splitting_coefficient_α_eV_Å": 0}, "structure": {"cell": {"a": 10.121, "b": 14.341, "c": 5.07}, "sites": [["Cs", "4g", 0.2251, 0, 0], ["Cs", "4j", 0, 0.2383, 0.5], ["At", "2c", 0.5, 0, 0.5], ["Cl", "2d", 0, 0, 0.5], ["Cl", "4e", 0.25, 0.25, 0]], "relaxed_in": "r²SCAN+rVV10", "starting_structure": "a guess, made by putting other elements into another crystal's structure, with its cell estimated from like compounds, by learned potentials and a fit to DFT's volumes"}, "ground_state": {"method": "r²SCAN+rVV10", "program": "dft", "energy_above_hull_meV_per_atom": 67, "magnetic_order": "none"}, "notes_on_the_results": {"notes": ["Without the coupling, the valence edge at Γ has three levels within 289 meV. With it, the second pair of levels there lies 266 meV lower than the first, and the third 1.55 eV lower. The closest fit to one threefold level has a split-off energy of 1.40 eV. That doesn't count as a value, since without the coupling another level lies 770 meV lower, and the coupling here may be strong enough to mingle the two.", "Without the coupling, the conduction edge isn't a threefold level that lies clear of the other bands, so it gets no split-off energy."]}, "run_times": {"this_property": ["r²SCAN single point, 2 runs (8 atoms): 11 s (32 k-points) and 23 s (120 k-points) on 4 vCPUs (Intel Xeon).", "r²SCAN single point with band energies, 2 runs (8 atoms, 32 k-points): 14 s (bands at 4 k-points) and 23 s (bands at 33 k-points) on 4 vCPUs (Intel Xeon).", "r²SCAN+SOC single point with band energies (8 atoms, 32 k-points, with a search for the band edges over many further k-points): 2.0 min on 16 vCPUs (Intel Xeon).", "Together these used 37 vCPU-minutes."]}}